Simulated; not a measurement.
{"formula": "NiPd7Pt4", "space_group": "P-3m1", "property": "magnetic moments under pressure", "method": {"name": "r²SCAN, from cells of slightly less and more volume with the shape and atoms relaxed, at 0 K", "program": "dft", "known_error": "In our tests of r²SCAN on three strongly magnetic metals, the net moment's fall with pressure was within 12% of the measured one in two of them, but three times too small in YFe₂, and in 29 crystals whose d ln m/d ln V was 1 or more, another meta-GGA found no magnetic order in half, and typically differed by a factor of two in the rest."}, "notes": ["The values leave out spin–orbit coupling.", "The remaining notes are on the crystal's structure and ground state.", "r²SCAN can give a metal moments that are too large, or that the real one lacks, and can choose the wrong order."], "caution": "The crystal's structure or ground state is in some doubt; see the notes after the results.", "values": {"log_moment_slope_with_log_volume": 3.75, "hydrostatic_bulk_modulus_GPa": 208}, "structure": {"cell": {"a": 2.75, "c": 27.067}, "sites": [["Ni", "1a", 0, 0, 0], ["Pd", "1b", 0, 0, 0.5], ["Pd", "2c", 0, 0, 0.2468], ["Pd", "2d", "1/3", "2/3", 0.0747], ["Pd", "2d", "1/3", "2/3", 0.3303], ["Pt", "2d", "1/3", "2/3", 0.5848], ["Pt", "2d", "1/3", "2/3", 0.8388]], "relaxed_in": "r²SCAN", "starting_structure": "a calculated one from the Alexandria database"}, "ground_state": {"method": "r²SCAN", "program": "dft", "energy_above_hull_meV_per_atom": 30, "magnetic_order": "ferrimagnetic", "kind_of_order_is_decided_in_this_method": false}, "notes_on_the_results": {"notes": ["With 2% less and more volume (steps of 0.02 in ln V), and the shape and atoms relaxed, in the same magnetic order, the pressure changes by +4.39 and −3.94 GPa, which is a bulk modulus of 208 GPa. Each 1% of volume changes a by 0.32% and c by 0.37%.", "The integral of the spin density's size, which is 0.37 μB per atom, changes by −8.62% when squeezed and by +6.37% when stretched, so d ln m/d ln V is 3.75. The net moment changes by −0.316 and +0.221 μB per formula unit.", "The remaining notes are on the crystal's structure and ground state.", "The magnetic order is undecided, since the lowest states are too close to rank with confidence."]}, "run_times": {"this_property": ["r²SCAN relaxation in a fixed cell, 5 runs (12 atoms, 648 k-points, spin-polarised): from 44 s (1 step) to 67 s (3 steps) on 16 vCPUs (Intel Xeon), summing to 4.7 min."]}}